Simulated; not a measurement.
{"formula": "Na2Co(H2P2O7)2·4H2O", "space_group": "P2_1/m", "property": "band gap", "method": {"name": "HSE06, without phonons or spin–orbit coupling", "program": "dft", "known_error": "In our tests on 44 magnetic insulators of 3d metals, HSE06 missed the measured gap, mostly an edge of absorption, by 0.7 eV on average, and was usually too wide."}, "notes": ["Excitations within a partly filled d shell can absorb light far below this gap.", "Coordinates of k are in the reciprocal axes of the conventional cell.", "The remaining notes are on the crystal's structure and ground state.", "r²SCAN+U+rVV10 can choose the wrong magnetic order, or give one to a crystal that really has none."], "caution": "The crystal's structure or ground state is in some doubt; see the notes after the results.", "structure": {"cell": {"a": 7.82, "b": 11.445, "c": 8.977, "beta": 112}, "sites": [["Na", "2e", 0.0172, 0.25, 0.0466], ["Na", "2e", 0.7553, 0.25, 0.5901], ["Co", "2e", 0.473, 0.25, 0.2372], ["H", "2e", 0.0821, 0.25, 0.391], ["H", "2e", 0.8725, 0.25, 0.3073], ["H", "4f", 0.1092, 0.1813, 0.785], ["H", "4f", 0.1591, 0.5194, 0.8368], ["H", "4f", 0.2532, 0.5024, 0.3769], ["H", "4f", 0.3777, 0.181, 0.4853], ["H", "4f", 0.3753, 0.6828, 0.9731], ["P", "4f", 0.3017, 0.5107, 0.1489], ["P", "4f", 0.2991, 0.501, 0.6682], ["O", "2e", 0.0393, 0.25, 0.7913], ["O", "2e", 0.4362, 0.25, 0.4579], ["O", "2e", 0.5557, 0.25, 0.0418], ["O", "2e", 0.985, 0.25, 0.2863], ["O", "4f", 0.1486, 0.0279, 0.7381], ["O", "4f", 0.201, 0.583, 1.002], ["O", "4f", 0.2587, 0.561, 0.2932], ["O", "4f", 0.2634, 0.0729, 0.5213], ["O", "4f", 0.2785, 0.1196, 0.1359], ["O", "4f", 0.3164, 0.6297, 0.6441], ["O", "4f", 0.4842, 0.0424, 0.8104]], "relaxed_in": "r²SCAN+U+rVV10 (U = 2.3 eV on Co)", "starting_structure": "a calculated one from the Materials Project"}, "values": {"band_gap_eV": 5.15, "gap_type": "direct", "valence_top_at": "zone-boundary point k = (0, 0, 0.5)", "conduction_bottom_at": "zone-boundary point k = (0, 0, 0.5)", "least_direct_gap_eV": 5.15, "sizes_of_the_largest_moments_within_atomic_spheres_μB": {"Co": 2.66}}, "ground_state": {"method": "r²SCAN+U+rVV10", "program": "dft", "energy_above_hull_meV_per_atom": 16, "band_gap_eV": 4.03, "magnetic_order": "antiferromagnetic", "kind_of_order_is_decided_in_this_method": false}, "notes_on_the_results": {"notes": ["The valence bands are as high at the zone-boundary point k = (0.5, 0.5, −0.5), to within 0.01 eV.", "The conduction bands are as low at Γ, to within 0.01 eV.", "The remaining notes are on the crystal's structure and ground state.", "The magnetic order is undecided, since the lowest states are too close to rank with confidence. The spins lie 7.2 Å or more apart and hardly couple, so they would be paramagnetic at all but the lowest temperatures."]}, "run_times": {"this_property": ["HSE06 single point with band energies (74 atoms, 8 k-points, bands at 4 k-points, spin-polarised): 3.9 min on 32 vCPUs (Intel Xeon)."]}}